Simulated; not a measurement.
{"material": "amorphous Ti₀.₆Zn₀.₄O₁.₆ on GaN", "family": "amorphous insulators on GaN and silicon carbide", "design": {"channel": "GaN", "host": "Ti", "guest": "Zn", "share": 0.4, "nitrogen": 0}, "what": "one cell of amorphous Ti₀.₆Zn₀.₄O₁.₆", "formula": "Ti27Zn18O72", "method": "Quenched from the melt with the learned potential PET-MAD, which also gave the vibrations, and relaxed with its cell in r²SCAN (our DFT code). The gap with vibrations is from one snapshot, so its difference from the gap at rest is noisy. A gap is at Γ. It passes over one filled level for every 20 anions, and up to as many empty ones that are spread over fewer than ten atoms. The optical permittivity is from r²SCAN in VASP.", "check_against_measurements": {"summary": "Barriers for holes were compared with 18 photoemission values from three groups, mostly of simple oxides on GaN. A change of insulator within one group's values was 0.63 eV off, against 1.03 eV for predicting no change, but among the metal oxides alone it was hardly better than predicting no change. Barriers for electrons failed the same check (1.6 eV off, no better than no change), and oxynitrides, the interface's own dipole and the other properties are unchecked.", "properties": {"barrier for holes": {"bar": "missed, with an error in a change of 0.63 eV, where 0.5 was allowed and predicting no change gives 1.03", "least_change_taken_as_resolved": "0.65 eV"}}, "failed": {"barrier for electrons": "an error in a change of 1.63 eV, against a bar of 0.50 and 1.60 for predicting no change"}}, "caveats": ["The hybrid's gaps of these glasses can miss those of real films by about 2 eV either way. Silica's is 9.9 eV against a measured 8.9 (Afanas'ev and Stesmans, 2000), and MgO's barriers on GaN are 2.3 eV for holes and 0.1 for electrons, against a measured 1.2 and 2.8 (Supardan and colleagues, 2019)."], "caution": "Some of these results are doubtful; see the notes after them.", "quench_ps": 15.6, "partly_crystallised": false, "density_g_cm3": 3.891, "optical_permittivity_zz": 4.212, "gap_ev": {"r2scan": 3.326, "hse06": 4.627, "dielectric_dependent_pbe0": 5.267, "dielectric_dependent_pbe0_with_vibrations": 5.283}, "cations": {"Ti": {"anions_around": 5.074, "median_bond_angstrom": 1.908}, "Zn": {"anions_around": 4.0, "median_bond_angstrom": 1.963}}, "largest_force_left_ev_angstrom": 0.055, "structure_from_learned_potential": {"lattice_angstrom": [[11.58, 0.0, 0.0], [0.0, 11.58, 0.0], [0.0, 0.0, 11.58]], "sites_fractional": [["O", 0.7869, 0.7, 0.8403], ["Ti", 0.1593, 0.7199, 0.7897], ["O", 0.9634, 0.5411, 0.9659], ["O", 0.6157, 0.8372, 0.6042], ["Ti", 0.6428, 0.6805, 0.5876], ["O", 0.4698, 0.7467, 0.3223], ["Zn", 0.6459, 0.5951, 0.2839], ["Zn", 0.3795, 0.356, 0.8349], ["Zn", 0.9103, 0.7929, 0.6472], ["O", 0.4358, 0.3753, 0.0866], ["O", 0.9954, 0.7441, 0.5123], ["Ti", 0.9, 0.5927, 0.8304], ["O", 0.6034, 0.6188, 0.4482], ["Zn", 0.2733, 0.3638, 0.1012], ["O", 0.8407, 0.4706, 0.7548], ["O", 0.9663, 0.1581, 0.8057], ["Ti", 0.0392, 0.2759, 0.1778], ["Ti", 0.357, 0.983, 0.1064], ["O", 0.3705, 0.2405, 0.3283], ["Zn", 0.1616, 0.6069, 0.2125], ["O", 0.2828, 0.7029, 0.4487], ["O", 0.3496, 0.7017, 0.0173], ["O", 0.5644, 0.1645, 0.2397], ["O", 0.0816, 0.6115, 0.3502], ["O", 0.7897, 0.6915, 0.3031], ["Zn", 0.7177, 0.1033, 0.288], ["O", 0.5312, 0.5868, 0.1549], ["O", 0.2758, 0.7277, 0.2292], ["Zn", 0.1111, 0.9405, 0.005], ["O", 0.2401, 0.3433, 0.925], ["O", 0.0339, 0.3708, 0.8239], ["Zn", 0.2901, 0.4435, 0.5771], ["O", 0.381, 0.4948, 0.4457], ["O", 0.5937, 0.016, 0.415], ["O", 0.886, 0.4731, 0.4475], ["O", 0.569, 0.1716, 0.9661], ["O", 0.0506, 0.3066, 0.4103], ["Ti", 0.5042, 0.2311, 0.101], ["Zn", 0.5591, 0.886, 0.2873], ["O", 0.7227, 0.2747, 0.7496], ["O", 0.1817, 0.1045, 0.3802], ["Zn", 0.8771, 0.6467, 0.4373], ["Ti", 0.0601, 0.9998, 0.3335], ["Ti", 0.4178, 0.7059, 0.1571], ["O", 0.9657, 0.0288, 0.4463], ["Ti", 0.8155, 0.8203, 0.2156], ["Ti", 0.1266, 0.6631, 0.489], ["Zn", 0.847, 0.4434, 0.0507], ["O", 0.1697, 0.5048, 0.0894], ["O", 0.1623, 0.088, 0.9298], ["O", 0.796, 0.6801, 0.586], ["O", 0.9356, 0.2931, 0.6119], ["Ti", 0.6853, 0.7086, 0.9553], ["O", 0.4341, 0.2299, 0.7389], ["O", 0.4027, 0.8861, 0.4952], ["Ti", 0.89, 0.0221, 0.8457], ["Ti", 0.2197, 0.2494, 0.3838], ["O", 0.2134, 0.9481, 0.1307], ["O", 0.4795, 0.8485, 0.113], ["O", 0.3745, 0.1394, 0.0977], ["O", 0.3949, 0.9774, 0.2805], ["Ti", 0.1237, 0.224, 0.8646], ["Ti", 0.5685, 0.4759, 0.0269], ["O", 0.7841, 0.139, 0.1261], ["Ti", 0.8857, 0.3063, 0.7789], ["Ti", 0.4626, 0.5983, 0.7634], ["O", 0.1934, 0.744, 0.6416], ["O", 0.7165, 0.5436, 0.007], ["O", 0.8379, 0.3101, 0.9424], ["O", 0.3765, 0.7471, 0.7931], ["Zn", 0.59, 0.1718, 0.7843], ["O", 0.694, 0.4379, 0.2928], ["Zn", 0.3365, 0.8309, 0.6381], ["O", 0.8477, 0.9194, 0.7327], ["Ti", 0.1174, 0.4663, 0.9427], ["Ti", 0.3082, 0.8366, 0.3593], ["O", 0.7624, 0.7739, 0.0754], ["O", 0.1811, 0.5773, 0.8595], ["O", 0.9527, 0.9012, 0.2279], ["O", 0.2012, 0.2034, 0.7335], ["O", 0.6031, 0.8383, 0.8905], ["Ti", 0.73, 0.2075, 0.9986], ["O", 0.714, 0.9326, 0.2509], ["Ti", 0.435, 0.6328, 0.4547], ["Ti", 0.331, 0.1628, 0.6435], ["O", 0.5339, 0.639, 0.9233], ["Ti", 0.8192, 0.3739, 0.3311], ["O", 0.53, 0.4289, 0.8758], ["Ti", 0.4426, 0.8002, 0.9303], ["O", 0.4333, 0.1183, 0.5143], ["O", 0.7567, 0.0806, 0.8908], ["O", 0.059, 0.2851, 0.0302], ["O", 0.0194, 0.1231, 0.2172], ["Ti", 0.4539, 0.1152, 0.3514], ["O", 0.1237, 0.5101, 0.5621], ["O", 0.648, 0.3382, 0.0735], ["Zn", 0.9194, 0.177, 0.4888], ["O", 0.6125, 0.5707, 0.7071], ["O", 0.91, 0.3802, 0.1956], ["O", 0.3231, 0.0043, 0.683], ["O", 0.7982, 0.2227, 0.3786], ["Zn", 0.9127, 0.0349, 0.1217], ["O", 0.949, 0.9611, 0.9783], ["O", 0.4546, 0.6694, 0.6093], ["Ti", 0.5288, 0.9774, 0.5518], ["O", 0.3771, 0.9458, 0.9446], ["O", 0.157, 0.8538, 0.8661], ["Ti", 0.0086, 0.4031, 0.5217], ["O", 0.5891, 0.0392, 0.6866], ["O", 0.3627, 0.487, 0.7227], ["O", 0.2642, 0.2821, 0.5364], ["Zn", 0.6671, 0.4278, 0.7675], ["O", 0.1625, 0.8809, 0.3765], ["Zn", 0.2598, 0.9942, 0.832], ["Zn", 0.6743, 0.9105, 0.755], ["O", 0.0018, 0.689, 0.7584], ["O", 0.1832, 0.3158, 0.2324]]}, "structure_after_r2scan": {"lattice_angstrom": [[11.828, -0.122, -0.263], [-0.122, 11.293, -0.04], [-0.263, -0.04, 11.577]], "sites_fractional": [["O", 0.7977, 0.7084, 0.8521], ["Ti", 0.1514, 0.7177, 0.7792], ["O", 0.969, 0.5448, 0.9706], ["O", 0.6168, 0.8382, 0.6037], ["Ti", 0.6411, 0.6792, 0.5898], ["O", 0.4658, 0.7476, 0.3262], ["Zn", 0.6424, 0.5834, 0.2906], ["Zn", 0.3712, 0.3601, 0.8364], ["Zn", 0.9048, 0.7996, 0.6407], ["O", 0.4375, 0.3747, 0.0765], ["O", 0.9866, 0.7512, 0.5084], ["Ti", 0.9042, 0.5993, 0.8346], ["O", 0.5984, 0.611, 0.4496], ["Zn", 0.2779, 0.3526, 0.1018], ["O", 0.8371, 0.474, 0.7615], ["O", 0.9609, 0.1583, 0.8027], ["Ti", 0.0405, 0.2735, 0.1741], ["Ti", 0.3553, 0.984, 0.1077], ["O", 0.3683, 0.244, 0.3274], ["Zn", 0.1623, 0.605, 0.2106], ["O", 0.2856, 0.6974, 0.445], ["O", 0.3569, 0.6999, 0.0137], ["O", 0.5626, 0.1662, 0.2388], ["O", 0.0769, 0.6221, 0.3381], ["O", 0.7833, 0.6839, 0.3076], ["Zn", 0.7141, 0.105, 0.2854], ["O", 0.5318, 0.5851, 0.1584], ["O", 0.2788, 0.7289, 0.2238], ["Zn", 0.1107, 0.9398, 0.9986], ["O", 0.2363, 0.3424, 0.9231], ["O", 0.0293, 0.3731, 0.8246], ["Zn", 0.2828, 0.455, 0.5731], ["O", 0.3768, 0.4867, 0.4416], ["O", 0.5891, 0.02, 0.4173], ["O", 0.8943, 0.4714, 0.4421], ["O", 0.5693, 0.1627, 0.9633], ["O", 0.0563, 0.3015, 0.4142], ["Ti", 0.51, 0.2307, 0.0948], ["Zn", 0.5593, 0.8865, 0.2926], ["O", 0.7184, 0.2746, 0.7493], ["O", 0.1887, 0.0951, 0.3825], ["Zn", 0.8685, 0.6423, 0.4448], ["Ti", 0.0618, 0.9932, 0.3418], ["Ti", 0.4185, 0.704, 0.1568], ["O", 0.9779, 0.0253, 0.4552], ["Ti", 0.8115, 0.8182, 0.228], ["Ti", 0.1215, 0.6918, 0.4703], ["Zn", 0.8503, 0.4464, 0.0483], ["O", 0.1812, 0.5027, 0.0885], ["O", 0.1609, 0.0859, 0.9186], ["O", 0.7917, 0.6772, 0.5877], ["O", 0.9357, 0.2984, 0.6136], ["Ti", 0.6916, 0.7115, 0.9579], ["O", 0.4261, 0.2311, 0.7434], ["O", 0.4017, 0.8845, 0.4992], ["Ti", 0.8877, 0.0212, 0.8479], ["Ti", 0.2218, 0.2473, 0.3823], ["O", 0.2142, 0.9475, 0.126], ["O", 0.4826, 0.8519, 0.1196], ["O", 0.3733, 0.1435, 0.0943], ["O", 0.3914, 0.9788, 0.2833], ["Ti", 0.1209, 0.2236, 0.854], ["Ti", 0.5678, 0.4811, 0.0252], ["O", 0.7841, 0.1338, 0.1268], ["Ti", 0.8803, 0.3073, 0.7749], ["Ti", 0.4664, 0.598, 0.7664], ["O", 0.1935, 0.7486, 0.6357], ["O", 0.718, 0.5443, 0.0092], ["O", 0.8365, 0.3077, 0.9429], ["O", 0.3927, 0.7503, 0.7915], ["Zn", 0.58, 0.1774, 0.787], ["O", 0.6988, 0.4269, 0.2914], ["Zn", 0.3395, 0.8288, 0.6407], ["O", 0.8429, 0.9223, 0.7285], ["Ti", 0.1179, 0.4668, 0.9438], ["Ti", 0.3089, 0.8336, 0.3587], ["O", 0.7631, 0.7807, 0.082], ["O", 0.1771, 0.5777, 0.8554], ["O", 0.9493, 0.8976, 0.2375], ["O", 0.1952, 0.2065, 0.7245], ["O", 0.6079, 0.8416, 0.8927], ["Ti", 0.7299, 0.204, 0.9979], ["O", 0.7132, 0.9304, 0.2641], ["Ti", 0.434, 0.6271, 0.4538], ["Ti", 0.3253, 0.1633, 0.6417], ["O", 0.5391, 0.6409, 0.9336], ["Ti", 0.8268, 0.3689, 0.3252], ["O", 0.5261, 0.4346, 0.8703], ["Ti", 0.4526, 0.8047, 0.9346], ["O", 0.4308, 0.1193, 0.5156], ["O", 0.7567, 0.0749, 0.8914], ["O", 0.0609, 0.2802, 0.0275], ["O", 0.0225, 0.1188, 0.221], ["Ti", 0.454, 0.1209, 0.3528], ["O", 0.1256, 0.5202, 0.552], ["O", 0.6469, 0.337, 0.0691], ["Zn", 0.9279, 0.1761, 0.4914], ["O", 0.6166, 0.5799, 0.7189], ["O", 0.9147, 0.3776, 0.1925], ["O", 0.3159, 0.004, 0.6822], ["O", 0.8082, 0.2165, 0.3769], ["Zn", 0.9109, 0.0292, 0.1246], ["O", 0.9512, 0.9599, 0.9808], ["O", 0.4576, 0.6629, 0.6084], ["Ti", 0.5271, 0.9801, 0.5523], ["O", 0.3784, 0.9464, 0.9471], ["O", 0.1596, 0.8493, 0.8637], ["Ti", 0.0161, 0.4056, 0.5208], ["O", 0.5828, 0.0411, 0.6915], ["O", 0.3579, 0.4912, 0.7227], ["O", 0.2663, 0.2849, 0.5336], ["Zn", 0.6677, 0.4309, 0.7735], ["O", 0.1576, 0.8605, 0.3845], ["Zn", 0.2616, 0.9917, 0.8315], ["Zn", 0.6744, 0.9157, 0.7582], ["O", 0.9969, 0.6927, 0.7491], ["O", 0.1834, 0.3167, 0.2321]]}, "notes_on_the_results": {"known_limit": "Against 12 measured cases on GaN and SiC, ten of this method's conduction edges were within about 0.8 eV, as often high as low. MgO's was about 3 eV too low, and that of an oxide of Al and Ti 1.5 eV too high. So a change in the barrier for electrons between insulators was no better than predicting none. "}, "run_times": ["r²SCAN and HSE06 on the channel's crystal in our DFT code (4 atoms): 11 s on 16 vCPUs (Intel Xeon).", "melt, quench and vibrations of the glass with PET-MAD, 6 runs (117 atoms): 964 to 1,126 s each on 4 vCPUs (Intel Xeon).", "r²SCAN relaxation of the glass in our DFT code, 6 runs (117 atoms): 205 to 996 s each on 16 vCPUs (AMD EPYC, Intel Xeon).", "levels of the glass in our DFT code, once with HSE06 and twice with dielectric-dependent PBE0, 6 runs (117 atoms): 366 to 647 s each on 16 vCPUs (AMD EPYC, Intel Xeon).", "melt and quench of the insulator on the channel with PET-MAD, 10 runs (294 atoms): 1,125 to 1,702 s each on 16 vCPUs (AMD EPYC).", "r²SCAN relaxation of the stack in our DFT code, 10 runs (384 atoms): 372 to 814 s each on 16 vCPUs (AMD EPYC, Intel Xeon)."]}